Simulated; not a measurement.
{"material": "β-Ga₂O₃/β-Al₀.₅In₀.₅GaO₃ on β-Ga₂O₃(001)", "family": "junctions of β-Ga₂O₃'s alloys", "design": {"substrate": "beta-Ga2O3", "face": "001", "first": "beta-Ga2O3", "second": "beta-Al0.5In0.5GaO3"}, "junction": "β-Ga₂O₃/β-Al₀.₅In₀.₅GaO₃ on β-Ga₂O₃(001)", "structure": "β-gallia", "substrate": "β-Ga₂O₃", "face": "(001)", "method": {"program": "dft", "version": "0.2.0 for most permittivities and relaxations of superlattices", "settings": "PAW at 520 eV. Each layer is relaxed in r²SCAN as a strained bulk crystal. Its band edges are those of a dielectric-dependent hybrid, which is PBE0 with its share of exact exchange set once to the inverse of the layer's electronic permittivity in r²SCAN. r²SCAN adds the shifts from a finer k-mesh and from spin–orbit coupling. The potentials at the atoms of an r²SCAN superlattice line up the two layers, whose middles are held while the interfaces relax, and the barriers are the mean of its two interfaces'."}, "check_against_measurements": {"summary": "The barrier for electrons was compared with 10 measured junctions of β-(Al,Ga)₂O₃ on β-Ga₂O₃ (Bhuiyan et al., 2020, 2021 and 2023; Wakabayashi et al., 2018), each a valence offset from photoemission plus measured gaps, with up to 52% Al, which was rounded to eighths. Its mean error was 0.07 eV in a value and 0.12 eV in a change between two junctions, but nine of the ten come from one laboratory and are uncertain by 0.15 to 0.2 eV, and four are on (100), which isn't offered here since its calculated value depends by up to 0.2 eV on where the alloy's cell is cut. The barrier for holes, on which the type of alignment rests, failed its check, and the face's effect, alloys with In or more Al, other substrates and the gaps are unchecked.", "properties": {"barrier for electrons": {"bar": "met", "least_change_taken_as_resolved": "0.2 eV"}}, "failed": {"barrier for holes": "an error in a change of 0.133 eV, against a bar of 0.06 and 0.125 for predicting no change"}}, "warnings": "An alloy is one small ordered cell, the interfaces are undoped, and the atoms don't vibrate. Whether a layer could be grown, or would relax its strain, separate or take another structure, is untested.", "definitions": "The barrier for electrons is the second layer's conduction edge less the first's, and that for holes is the first's valence edge less the second's. Of the four methods, the last is the result, and the only one that the check against measurements speaks of. The substrate only sets the lattice in the plane. Strain is positive under tension, against a lattice that in an alloy is interpolated linearly between calculated ones.", "barriers_from_the_first_layer_into_the_second_eV": {"r²SCAN": {"electrons": -0.034, "holes": -0.225}, "HSE06": {"electrons": -0.096, "holes": -0.237}, "dielectric-dependent hybrid": {"electrons": -0.06, "holes": -0.167}, "that hybrid with spin–orbit coupling": {"electrons": -0.059, "holes": -0.166}}, "calculated_alignment": "between straddling and staggered, as one barrier is under 0.1 eV", "layers": [{"material": "β-Ga₂O₃", "is_an_ordered_model_of_an_alloy": false, "strains_along_the_cell_vectors_in_the_plane_percent": [0.0, 0.0], "principal_strains_in_the_plane_percent": [0.0, 0.0], "strain_along_the_growth_percent": -0.01, "mean_bonds_A": {"Ga–O": 1.998, "Ga–O in tetrahedra": 1.844}, "electronic_permittivity_r2scan": 3.77, "share_of_exact_exchange": 0.265, "orbitals_of_the_edges_r2scan": {"valence": {"O 2p": 0.986, "Ga 4p": 0.005, "Ga 3d": 0.007}, "conduction": {"O 2s": 0.318, "O 2p": 0.009, "Ga 4s": 0.66, "Ga 4p": 0.012}}, "gap_eV": {"r²SCAN": 3.023, "HSE06": 4.17, "dielectric-dependent hybrid": 5.04, "that hybrid with spin–orbit coupling": 5.041}, "structure_before_relaxing_A": {"symbols": ["O", "O", "O", "O", "O", "O", "O", "O", "O", "O", "O", "O", "Ga", "Ga", "Ga", "Ga", "Ga", "Ga", "Ga", "Ga"], "cell": [[12.254, 0.0, 0.0], [0.0, 3.039, 0.0], [-1.386625, 0.0, 5.641077]], "positions": [[1.869381, 0.0, 0.620518], [7.996381, 1.5195, 0.620518], [5.721621, 0.0, 1.449757], [11.848621, 1.5195, 1.449757], [9.528103, 0.0, 2.465151], [3.401103, 1.5195, 2.465151], [1.339272, 0.0, 3.175926], [7.466272, 1.5195, 3.175926], [5.145753, 0.0, 4.19132], [-0.981247, 1.5195, 4.19132], [8.997993, 0.0, 5.020559], [2.870993, 1.5195, 5.020559], [7.65224, 0.0, 1.771298], [1.52524, 1.5195, 1.771298], [3.215135, 0.0, 3.869779], [9.342135, 1.5195, 3.869779], [10.866882, 0.0, 1.156421], [4.739882, 1.5195, 1.156421], [0.000493, 0.0, 4.484656], [6.127493, 1.5195, 4.484656]]}, "structure_after_relaxing_A": {"symbols": ["O", "O", "O", "O", "O", "O", "O", "O", "O", "O", "O", "O", "Ga", "Ga", "Ga", "Ga", "Ga", "Ga", "Ga", "Ga"], "cell": [[12.254, 0.0, 0.0], [0.0, 3.039, 0.0], [-1.386338, 0.0, 5.640738]], "positions": [[1.861229, -0.0, 0.615715], [7.988229, 1.5195, 0.615715], [5.726313, -0.0, 1.445238], [11.853313, 1.5195, 1.445238], [9.524832, -0.0, 2.462098], [3.397832, 1.5195, 2.462098], [1.34283, -0.0, 3.178639], [7.46983, 1.5195, 3.178639], [5.141349, -0.0, 4.1955], [-0.985651, 1.5195, 4.1955], [9.006433, -0.0, 5.025023], [2.879433, 1.5195, 5.025023], [7.636168, -0.0, 1.773907], [1.509168, 1.5195, 1.773907], [3.231494, -0.0, 3.866831], [9.358494, 1.5195, 3.866831], [10.86025, -0.0, 1.157464], [4.73325, 1.5195, 1.157464], [0.007411, -0.0, 4.483274], [6.134411, 1.5195, 4.483274]]}}, {"material": "β-Al₀.₅In₀.₅GaO₃", "is_an_ordered_model_of_an_alloy": true, "strains_along_the_cell_vectors_in_the_plane_percent": [-2.02, -1.97], "principal_strains_in_the_plane_percent": [-2.02, -1.97], "strain_along_the_growth_percent": 1.73, "mean_bonds_A": {"In–O": 2.13, "Al–O": 1.955, "Ga–O in tetrahedra": 1.841}, "electronic_permittivity_r2scan": 3.63, "share_of_exact_exchange": 0.276, "orbitals_of_the_edges_r2scan": {"valence": {"O 2p": 0.984, "Ga 3d": 0.01}, "conduction": {"O 2s": 0.281, "O 2p": 0.089, "In 5s": 0.232, "In 5p": 0.013, "Al 3s": 0.072, "Ga 4s": 0.302, "Ga 4p": 0.009}}, "gap_eV": {"r²SCAN": 2.763, "HSE06": 3.837, "dielectric-dependent hybrid": 4.813, "that hybrid with spin–orbit coupling": 4.815}, "structure_before_relaxing_A": {"symbols": ["O", "O", "O", "O", "O", "O", "O", "O", "O", "O", "O", "O", "In", "Al", "In", "Al", "Ga", "Ga", "Ga", "Ga"], "cell": [[12.254, 0.0, 0.0], [0.0, 3.039, 0.0], [-1.325409, 0.0, 5.788433]], "positions": [[1.876115, 0.0, 0.636728], [8.003115, 1.5195, 0.636728], [5.737354, 0.0, 1.487627], [11.864354, 1.5195, 1.487627], [9.554854, 0.0, 2.529545], [3.427854, 1.5195, 2.529545], [1.373737, 0.0, 3.258888], [7.500737, 1.5195, 3.258888], [5.191237, 0.0, 4.300806], [-0.935763, 1.5195, 4.300806], [9.052476, 0.0, 5.151705], [2.925476, 1.5195, 5.151705], [7.671462, 0.0, 1.817568], [1.544462, 1.5195, 1.817568], [3.257129, 0.0, 3.970865], [9.384129, 1.5195, 3.970865], [10.879431, 0.0, 1.186629], [4.752431, 1.5195, 1.186629], [0.04916, 0.0, 4.601804], [6.17616, 1.5195, 4.601804]]}, "structure_after_relaxing_A": {"symbols": ["O", "O", "O", "O", "O", "O", "O", "O", "O", "O", "O", "O", "In", "Al", "In", "Al", "Ga", "Ga", "Ga", "Ga"], "cell": [[12.254, 0.0, 0.0], [0.0, 3.039, 0.0], [-1.319117, 0.0, 5.817896]], "positions": [[1.738834, -0.0, 0.640081], [8.173853, 1.5195, 0.595891], [5.606272, -0.0, 1.463696], [11.862342, 1.5195, 1.456907], [9.720097, 0.0, 2.680736], [3.267965, 1.5195, 2.35381], [1.214786, -0.0, 3.13716], [7.666918, 1.5195, 3.464086], [5.328612, 0.0, 4.3542], [-0.927459, 1.5195, 4.360989], [9.19605, 0.0, 5.177815], [2.76103, 1.5195, 5.222005], [7.685194, -0.0, 1.931999], [1.407566, 1.5195, 1.752576], [3.249689, 0.0, 3.885897], [9.527317, 1.5195, 4.06532], [10.880198, -0.0, 1.184404], [4.627253, 1.5195, 1.117411], [0.054685, 0.0, 4.633492], [6.307631, 1.5195, 4.700485]]}}], "superlattice": {"thicknesses_A": {"β-Al₀.₅In₀.₅GaO₃": 14.5, "β-Ga₂O₃": 14.1}, "atoms_held": [1, 4, 7, 10, 13, 16, 19, 21, 23, 25, 26, 28, 31, 34, 37, 39, 41, 44, 46, 48, 51, 53, 54, 56, 58, 60, 63, 66, 69, 72, 75, 78, 80, 82, 85, 88, 91, 93, 95, 98], "structure_before_relaxing_A": {"symbols": ["O", "O", "O", "O", "O", "O", "O", "O", "O", "O", "O", "O", "O", "O", "O", "O", "O", "O", "O", "O", "O", "O", "O", "O", "O", "O", "O", "O", "O", "O", "In", "In", "In", "Al", "Al", "Al", "In", "In", "Al", "Al", "Ga", "Ga", "Ga", "Ga", "Ga", "Ga", "Ga", "Ga", "Ga", "Ga", "O", "O", "O", "O", "O", "O", "O", "O", "O", "O", "O", "O", "O", "O", "O", "O", "O", "O", "O", "O", "O", "O", "O", "O", "O", "O", "O", "O", "O", "O", "Ga", "Ga", "Ga", "Ga", "Ga", "Ga", "Ga", "Ga", "Ga", "Ga", "Ga", "Ga", "Ga", "Ga", "Ga", "Ga", "Ga", "Ga", "Ga", "Ga"], "cell": [[12.254, 0.0, 0.0], [0.0, 3.039, 0.0], [5.490362, 0.0, 28.646585]], "positions": [[1.738834, 0.0, 0.640081], [12.673717, 0.0, 6.457977], [11.3546, 0.0, 12.275873], [8.173853, 1.5195, 0.595891], [6.854736, 1.5195, 6.413787], [5.535619, 1.5195, 12.231683], [5.606272, 0.0, 1.463696], [4.287155, 0.0, 7.281592], [2.968038, 0.0, 13.099488], [11.862342, 1.5195, 1.456907], [10.543225, 1.5195, 7.274803], [9.224108, 1.5195, 13.092699], [9.720097, 0.0, 2.680736], [8.40098, 0.0, 8.498632], [7.081863, 0.0, 14.316528], [3.267965, 1.5195, 2.35381], [1.948848, 1.5195, 8.171706], [12.883731, 1.5195, 13.989602], [1.214786, 0.0, 3.13716], [12.149669, 0.0, 8.955056], [7.666918, 1.5195, 3.464086], [6.347801, 1.5195, 9.281982], [5.328612, 0.0, 4.3542], [4.009495, 0.0, 10.172096], [11.326541, 1.5195, 4.360989], [10.007424, 1.5195, 10.178885], [9.19605, 0.0, 5.177815], [7.876933, 0.0, 10.995711], [2.76103, 1.5195, 5.222005], [13.695913, 1.5195, 11.039901], [7.685194, 0.0, 1.931999], [6.366077, 0.0, 7.749895], [5.04696, 0.0, 13.567791], [1.407566, 1.5195, 1.752576], [12.342449, 1.5195, 7.570472], [11.023332, 1.5195, 13.388368], [3.249689, 0.0, 3.885897], [1.930572, 0.0, 9.703793], [9.527317, 1.5195, 4.06532], [8.2082, 1.5195, 9.883216], [10.880198, 0.0, 1.184404], [9.561081, 0.0, 7.0023], [8.241964, 0.0, 12.820196], [4.627253, 1.5195, 1.117411], [3.308136, 1.5195, 6.935307], [14.243019, 1.5195, 12.753203], [12.308685, 0.0, 4.633492], [10.989568, 0.0, 10.451388], [6.307631, 1.5195, 4.700485], [4.988514, 1.5195, 10.518381], [10.124268, 0.0, 17.980824], [8.73793, 0.0, 23.621562], [3.997268, 1.5195, 17.980824], [14.86493, 1.5195, 23.621562], [13.989352, 0.0, 18.810347], [12.603014, 0.0, 24.451085], [7.862352, 1.5195, 18.810347], [6.476014, 1.5195, 24.451085], [5.533871, 0.0, 19.827207], [16.401533, 0.0, 25.467945], [11.660871, 1.5195, 19.827207], [10.274533, 1.5195, 25.467945], [10.992207, 0.0, 14.90301], [9.605869, 0.0, 20.543748], [8.219531, 0.0, 26.184486], [4.865207, 1.5195, 14.90301], [15.732869, 1.5195, 20.543748], [14.346531, 1.5195, 26.184486], [14.790726, 0.0, 15.919871], [13.404388, 0.0, 21.560609], [12.01805, 0.0, 27.201347], [8.663726, 1.5195, 15.919871], [7.277388, 1.5195, 21.560609], [5.89105, 1.5195, 27.201347], [6.40181, 0.0, 16.749394], [5.015472, 0.0, 22.390132], [15.883134, 0.0, 28.03087], [12.52881, 1.5195, 16.749394], [11.142472, 1.5195, 22.390132], [9.756134, 1.5195, 28.03087], [15.899207, 0.0, 19.139016], [14.512869, 0.0, 24.779754], [9.772207, 1.5195, 19.139016], [8.385869, 1.5195, 24.779754], [12.880871, 0.0, 15.591202], [11.494533, 0.0, 21.23194], [10.108195, 0.0, 26.872678], [6.753871, 1.5195, 15.591202], [5.367533, 1.5195, 21.23194], [16.235195, 1.5195, 26.872678], [6.869289, 0.0, 18.522573], [5.482951, 0.0, 24.163311], [12.996289, 1.5195, 18.522573], [11.609951, 1.5195, 24.163311], [9.656788, 0.0, 16.207645], [8.27045, 0.0, 21.848383], [6.884112, 0.0, 27.489121], [3.529788, 1.5195, 16.207645], [14.39745, 1.5195, 21.848383], [13.011112, 1.5195, 27.489121]]}, "structure_after_relaxing_A": {"symbols": ["O", "O", "O", "O", "O", "O", "O", "O", "O", "O", "O", "O", "O", "O", "O", "O", "O", "O", "O", "O", "O", "O", "O", "O", "O", "O", "O", "O", "O", "O", "In", "In", "In", "Al", "Al", "Al", "In", "In", "Al", "Al", "Ga", "Ga", "Ga", "Ga", "Ga", "Ga", "Ga", "Ga", "Ga", "Ga", "O", "O", "O", "O", "O", "O", "O", "O", "O", "O", "O", "O", "O", "O", "O", "O", "O", "O", "O", "O", "O", "O", "O", "O", "O", "O", "O", "O", "O", "O", "Ga", "Ga", "Ga", "Ga", "Ga", "Ga", "Ga", "Ga", "Ga", "Ga", "Ga", "Ga", "Ga", "Ga", "Ga", "Ga", "Ga", "Ga", "Ga", "Ga"], "cell": [[12.254, 0.0, 0.0], [0.0, 3.039, 0.0], [5.490362, 0.0, 28.646585]], "positions": [[1.772955, 0.0, 0.682915], [12.673717, 0.0, 6.457977], [11.39146, 0.0, 12.297009], [8.094854, 1.5195, 0.528533], [6.854736, 1.5195, 6.413787], [5.533272, 1.5195, 12.210312], [5.575852, 0.0, 1.508174], [4.287155, 0.0, 7.281592], [2.908703, 0.0, 13.008806], [11.886924, 1.5195, 1.459243], [10.543225, 1.5195, 7.274803], [9.262865, 1.5195, 13.131465], [9.70463, 0.0, 2.678604], [8.40098, 0.0, 8.498632], [7.02959, 0.0, 14.223418], [3.276551, 1.5195, 2.354786], [1.948848, 1.5195, 8.171706], [12.890467, 1.5195, 14.117241], [1.22226, 0.0, 3.149956], [12.149669, 0.0, 8.955056], [7.659842, 1.5195, 3.445996], [6.347801, 1.5195, 9.281982], [5.32799, 0.0, 4.381244], [4.009495, 0.0, 10.172096], [11.322048, 1.5195, 4.345843], [10.007424, 1.5195, 10.178885], [9.19605, 0.0, 5.177815], [7.893939, 0.0, 10.995575], [2.76103, 1.5195, 5.222005], [13.639975, 1.5195, 11.033609], [7.673594, 0.0, 1.885638], [6.366077, 0.0, 7.749895], [4.960739, 0.0, 13.509809], [1.427713, 1.5195, 1.79687], [12.342449, 1.5195, 7.570472], [11.082399, 1.5195, 13.419502], [3.270788, 0.0, 3.889283], [1.930572, 0.0, 9.703793], [9.509077, 1.5195, 4.067078], [8.2082, 1.5195, 9.883216], [10.894378, 0.0, 1.235115], [9.561081, 0.0, 7.0023], [8.272805, 0.0, 12.803326], [4.631427, 1.5195, 1.093652], [3.308136, 1.5195, 6.935307], [14.158189, 1.5195, 12.772829], [12.308685, 0.0, 4.633492], [11.003604, 0.0, 10.459135], [6.307631, 1.5195, 4.700485], [4.980466, 1.5195, 10.506631], [10.145264, 0.0, 17.982925], [8.73793, 0.0, 23.621562], [3.962412, 1.5195, 17.978794], [14.86493, 1.5195, 23.621562], [13.989352, 0.0, 18.810347], [12.603734, 0.0, 24.470074], [7.862352, 1.5195, 18.810347], [6.472654, 1.5195, 24.433649], [5.533871, 0.0, 19.827207], [16.408167, 0.0, 25.482499], [11.660871, 1.5195, 19.827207], [10.267476, 1.5195, 25.454487], [10.935064, 0.0, 14.810734], [9.605869, 0.0, 20.543748], [8.201301, 0.0, 26.180074], [4.84934, 1.5195, 15.029902], [15.732869, 1.5195, 20.543748], [14.358863, 1.5195, 26.185594], [14.725227, 0.0, 15.845811], [13.404388, 0.0, 21.560609], [11.985921, 0.0, 27.223616], [8.703589, 1.5195, 15.957864], [7.277388, 1.5195, 21.560609], [5.911869, 1.5195, 27.194358], [6.437467, 0.0, 16.758286], [5.015472, 0.0, 22.390132], [15.929438, 0.0, 28.082389], [12.501513, 1.5195, 16.720291], [11.142472, 1.5195, 22.390132], [9.704249, 1.5195, 27.980646], [15.899207, 0.0, 19.139016], [14.533173, 0.0, 24.785329], [9.772207, 1.5195, 19.139016], [8.364604, 1.5195, 24.777229], [12.793046, 0.0, 15.529175], [11.494533, 0.0, 21.23194], [10.08745, 0.0, 26.828208], [6.820772, 1.5195, 15.614461], [5.367533, 1.5195, 21.23194], [16.251501, 1.5195, 26.920045], [6.877646, 0.0, 18.528269], [5.482951, 0.0, 24.163311], [12.982881, 1.5195, 18.504853], [11.609951, 1.5195, 24.163311], [9.687182, 0.0, 16.198231], [8.27045, 0.0, 21.848383], [6.887395, 0.0, 27.53311], [3.438626, 1.5195, 16.233473], [14.39745, 1.5195, 21.848383], [13.003079, 1.5195, 27.451027]]}}, "run_times": ["r²SCAN relaxation of a strained layer in the DFT code (20 atoms): 25 s on 16 vCPUs (AMD EPYC).", "r²SCAN bands and permittivity of a strained layer in the DFT code (20 atoms): 334 s on 16 vCPUs (AMD EPYC).", "r²SCAN, HSE06, dielectric-dependent hybrid and spin–orbit levels of a strained layer in the DFT code (20 atoms): 135 s on 16 vCPUs (Intel Xeon).", "r²SCAN relaxation of a strained layer in the DFT code (20 atoms): 42 s on 16 vCPUs (Intel Xeon).", "r²SCAN bands and permittivity of a strained layer in the DFT code (20 atoms): 69 s on 16 vCPUs (AMD EPYC).", "r²SCAN, HSE06, dielectric-dependent hybrid and spin–orbit levels of a strained layer in the DFT code (20 atoms): 65 s on 16 vCPUs (AMD EPYC).", "r²SCAN relaxation of the superlattice (100 atoms): 133 s on 16 vCPUs (Intel Xeon)."]}